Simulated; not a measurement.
{"property": "binding energies and charge levels of a defect pair", "host": "4H-SiC", "formula": "SiC", "space_group": "P6_3mc", "defect": "F on a site of C next to Si on a site of C", "symbol": "F_C–Si_C", "method": "The defects' values and the gaps are calculated by DFT, and not measured. The main ones are the hybrid HSE06's, with r²SCAN's beside them where those were obtained. The program is the DFT code, a plane-wave PAW code, at 420 eV, with one mean-value k-point in each supercell. In every functional the cell is held at r²SCAN's lattice, and the host's sites and the distances between them are r²SCAN's. At each charge r²SCAN relaxed many starts in the small cell (sites, bonds made or broken, spins and random moves), and the best of those in the main cell. HSE06 then relaxed the best few at the charges that might be stable, with further starts where a carrier might settle on one atom. In the main cell the lowest states' energies add r²SCAN's change from that k-point to a 2×2×2 mesh. Charged cells have Kumagai and Oba's correction (Phys. Rev. B 89, 195205), by our own code, with the static permittivity. Band edges are the perfect crystal's in the same functional, a hybrid's from a coarse mesh plus r²SCAN's change to a fine one, and they aren't shifted to the measured gap. As a check of the size, r²SCAN's lowest structures were relaxed again in the large cell. There is no spin–orbit coupling, dispersion term or vibrational energy. Each run's spin is collinear and fixed. Open shells with no net spin were tried only on dangling bonds in a covalent crystal, or where some moments had turned over by themselves. Holes on separate anions were mostly tried only with parallel spins, so their net spin is undecided.", "known_error": "Against 60 measured levels of pairs, most of them in Si and none a deep one in an oxide, this method's HSE06 missed by 0.09 eV on average and by at most 0.42, so close levels or spins may be in the wrong order, and 14 of the 60 came out metastable or at or beyond a band's edge. Against 18 measured binding energies HSE06 missed by 0.21 eV on average and by at most 0.74, nearly always binding too strongly. Other functionals' values weren't checked against measurements. Levels in wide-gap oxides and nitrides are probably less sure, since they move with the share of exact exchange. The large cell moved about 95% of r²SCAN's levels and bindings by 0.09 eV or less, though it tends to move a layered host's further. Searching 61 defects again, with three times the random moves, found a lower state in HSE06 for 5 of them, by 0.2 to 0.5 eV, and at 7 of 183 stable charges.", "definitions": "The two parts are nearest neighbours of their kinds of site, and an interstitial lies beside its partner or on an atom beside it. A binding energy is the separate parts' energy less the pair's, so it's positive where they attract. At a fixed charge the parts share it in the cheapest way that their counted states allow, which may leave a hole (h⁺) or an electron (e⁻) to the crystal. At a given Fermi level each has its own stable charge, and electrons come and go at that level. A neutral defect is the lowest of its neutral state and its charged ones with their carriers given to the crystal, at the band's edge or self-trapped. Each charge has the lowest sites, shape and spin that were found for it, so a level may join states on unlike sites. Levels are thermodynamic. Stable charges, structures and unlabelled values are HSE06's. A level at or just beyond an edge is of a localised state, and may lie inside the real gap, above all where HSE06's is too narrow. Another functional's values are for the same charges, from its own valence band, and may lie outside its own gap. They're left out where no such state was obtained in it, or its lowest isn't counted. A state isn't counted if a carrier has over 30% of its weight spread on the far half of the atoms, so shallow, hydrogen-like levels are missing, and such a donor or acceptor shows as charged across the gap. Nor is one in which the host breaks down at an extreme charge, by joining its anions with more holes than the parts bring or by further atoms leaving their sites, though most that have a milder charge's shape do count, as do most pairs with v_O at +2. Such states weren't searched in full. A state's energy is its cell's less the perfect cell's, with its electrons exchanged at the valence band's top and no reservoir for its atoms. Its nearest atoms are in Å from its middle. An atom's moment is the spin in its share of the cell, which can be a neighbour's dangling bond's. A small v is a vacancy.", "notes_with_values_in_HSE06_unless_they_name_another_method": [], "band_gap_eV": {"HSE06": 3.14, "r2SCAN": 2.6}, "binding_energies": {"at_fixed_charge": [{"reaction": "F_C(+3) + Si_C(0) → F_C–Si_C(+3)", "binding_eV": {"HSE06": 0.24, "r2SCAN": 0.25, "r2SCAN_in_the_large_cell": 0.27}}, {"reaction": "F_C(+1) + Si_C(0) → F_C–Si_C(+1)", "binding_eV": {"HSE06": 1.42, "r2SCAN": 1.39, "r2SCAN_in_the_large_cell": 1.39}}, {"reaction": "F_C(0) + Si_C(0) → F_C–Si_C(0)", "binding_eV": {"HSE06": 1.51, "r2SCAN": 1.46, "r2SCAN_in_the_large_cell": 1.45}}, {"reaction": "F_C(-1) + Si_C(0) → F_C–Si_C(-1)", "binding_eV": {"HSE06": 1.51, "r2SCAN": 1.38, "r2SCAN_in_the_large_cell": 1.38}}], "by_fermi_level_in_HSE06": [{"fermi_level": "the valence band's top", "reaction": "F_C(+3) + Si_C(+1) + e⁻ → F_C–Si_C(+3)", "binding_eV": {"HSE06": -0.06}}, {"fermi_level": "mid-gap", "reaction": "F_C(+1) + Si_C(0) → F_C–Si_C(+1)", "binding_eV": {"HSE06": 1.42}}, {"fermi_level": "the conduction band's bottom", "reaction": "F_C(-1) + Si_C(0) → F_C–Si_C(-1)", "binding_eV": {"HSE06": 1.51}}], "between_neutral_defects_in_HSE06": {"binding_eV": {"HSE06": 1.51}, "with_their_carriers_in_the_crystal": []}, "further_apart_in_r2SCAN": {"charge": 3, "about": "Some pairings beyond nearest neighbours, on the nearest pair's kinds of site, each relaxed once at its spin, with no search. A negative energy means that it's bound more strongly.", "pairings": [{"sites_apart_Å": 4.35, "energy_above_the_nearest_pair_eV": {"r2SCAN": 0.35}}, {"sites_apart_Å": 4.35, "energy_above_the_nearest_pair_eV": {"r2SCAN": 0.36}}, {"sites_apart_Å": 4.36, "energy_above_the_nearest_pair_eV": {"r2SCAN": 0.26}}]}}, "stable_charges_in_HSE06": [3, 1, 0, -1], "charge_transition_levels": [{"transition": "(+3/+1)", "above_valence_band_eV": {"HSE06": 0.52, "r2SCAN": 0.14, "r2SCAN_in_the_large_cell": 0.15}, "below_conduction_band_in_HSE06_eV": 2.62}, {"transition": "(+1/0)", "above_valence_band_eV": {"HSE06": 2.77, "r2SCAN": 2.33, "r2SCAN_in_the_large_cell": 2.35}, "below_conduction_band_in_HSE06_eV": 0.37}, {"transition": "(0/-1)", "above_valence_band_eV": {"HSE06": 3.02, "r2SCAN": 2.67, "r2SCAN_in_the_large_cell": 2.61}, "below_conduction_band_in_HSE06_eV": 0.12}], "levels_of_metastable_charges_between": [{"transition": "(+3/+2)", "above_valence_band_eV": {"HSE06": 0.83, "r2SCAN": 0.37}, "below_conduction_band_in_HSE06_eV": 2.31}, {"transition": "(+2/+1)", "above_valence_band_eV": {"HSE06": 0.21, "r2SCAN": -0.09}, "below_conduction_band_in_HSE06_eV": 2.93}], "parts_alone": {"F_C": {"stable_charges_in_HSE06": [3, 1, 0, -1], "charge_transition_levels": [{"transition": "(+3/+1)", "above_valence_band_eV": {"HSE06": 1.11, "r2SCAN": 0.71, "r2SCAN_in_the_large_cell": 0.71}, "below_conduction_band_in_HSE06_eV": 2.03}, {"transition": "(+1/0)", "above_valence_band_eV": {"HSE06": 2.86, "r2SCAN": 2.4, "r2SCAN_in_the_large_cell": 2.4}, "below_conduction_band_in_HSE06_eV": 0.28}, {"transition": "(0/-1)", "above_valence_band_eV": {"HSE06": 3.02, "r2SCAN": 2.59, "r2SCAN_in_the_large_cell": 2.54}, "below_conduction_band_in_HSE06_eV": 0.12}], "levels_of_metastable_charges_between": [{"transition": "(+3/+2)", "above_valence_band_eV": {"HSE06": 1.21, "r2SCAN": 0.76, "r2SCAN_in_the_large_cell": 0.75}, "below_conduction_band_in_HSE06_eV": 1.93}, {"transition": "(+2/+1)", "above_valence_band_eV": {"HSE06": 1.01, "r2SCAN": 0.67, "r2SCAN_in_the_large_cell": 0.67}, "below_conduction_band_in_HSE06_eV": 2.13}]}, "Si_C": {"stable_charges_in_HSE06": [1, 0], "charge_transition_levels": [{"transition": "(+1/0)", "above_valence_band_eV": {"HSE06": 0.3, "r2SCAN": 0.05, "r2SCAN_in_the_large_cell": 0.07}, "below_conduction_band_in_HSE06_eV": 2.84}]}}, "states": [{"method": "HSE06, with r²SCAN's change to the finer mesh in its energy", "charge": 4, "stable_for_fermi_levels_eV": null, "net_spin_μB": 1, "structure": "One Si lies on a 4-fold site of C, with 4 Si at 2.15 to 2.22 Å. One F lies 0.39 Å from a 4-fold site of C, with 2 Si at 1.87 to 1.89 Å. Those two atoms are 3.15 Å apart. Its largest moments, in μB, are 0.24 on Si and 0.11 on Si.", "energy_eV": {"HSE06": -937.6}, "of_which_Kumagai_Oba_correction_eV": 2.696}, {"method": "HSE06, with r²SCAN's change to the finer mesh in its energy", "charge": 3, "stable_for_fermi_levels_eV": [0.0, 0.52], "net_spin_μB": 0, "structure": "One F lies 0.37 Å from a 4-fold site of C, with 2 Si at 1.80 to 1.99 Å. One Si lies on a 4-fold site of C, with 4 Si at 2.13 to 2.21 Å. Those two atoms are 3.22 Å apart.", "energy_eV": {"HSE06": -938.364}, "of_which_Kumagai_Oba_correction_eV": 1.578, "nearest_atoms": ["F 0.95 1.29 0.13", "Si -0.95 -1.29 -0.13", "Si 2.37 2.26 0.66", "Si 0.86 -0.59 0.76", "Si -2.70 -0.37 0.70", "Si -0.91 -1.41 -2.27", "Si -0.90 -3.35 0.66", "Si -1.26 2.35 0.72", "Si 0.62 1.28 -2.49"]}, {"method": "HSE06, with r²SCAN's change to the finer mesh in its energy", "charge": 2, "stable_for_fermi_levels_eV": null, "net_spin_μB": 1, "structure": "One F lies 0.66 Å from a 4-fold site of C, with 2 Si at 1.83 to 1.87 Å. One Si lies on a 4-fold site of C, with 4 Si at 2.16 to 2.21 Å. Those two atoms are 3.05 Å apart. Its largest moments, in μB, are 0.29 on Si and 0.20 on Si.", "energy_eV": {"HSE06": -937.534}, "of_which_Kumagai_Oba_correction_eV": 0.736}, {"method": "HSE06, with r²SCAN's change to the finer mesh in its energy", "charge": 1, "stable_for_fermi_levels_eV": [0.52, 2.77], "net_spin_μB": 0, "structure": "One F lies 0.88 Å from a 4-fold site of C, with 2 Si at 1.79 to 1.81 Å. One Si lies on a 4-fold site of C, with 4 Si at 2.17 to 2.22 Å. Those two atoms are 2.98 Å apart. Of the host's other atoms, these have drawn together: Si–Si from 3.08 to 2.53 Å.", "energy_eV": {"HSE06": -937.325}, "of_which_Kumagai_Oba_correction_eV": 0.218, "nearest_atoms": ["F 0.39 1.42 -0.27", "Si -0.39 -1.42 0.27", "Si -0.81 2.07 0.90", "Si 0.90 1.09 -1.97", "Si -2.28 -0.61 0.96", "Si -0.55 -1.60 -1.89", "Si 1.44 -0.46 1.07", "Si -0.51 -3.52 0.95", "C 0.97 2.87 -2.33", "C -0.60 3.76 0.24", "Si 2.63 1.77 1.01"], "next_state_found": {"method": "HSE06, with r²SCAN's change to the finer mesh in its energy", "higher_by_eV": {"HSE06": 0.22}, "net_spin_μB": 0, "structure": "One F lies 0.89 Å from a 4-fold site of C, with 2 Si at 1.78 to 1.79 Å. One Si lies on a 4-fold site of C, with 4 Si at 2.17 to 2.23 Å. Those two atoms are 2.97 Å apart. Of the host's other atoms, these have drawn together: Si–Si from 3.08 to 2.54 Å."}}, {"method": "HSE06, with r²SCAN's change to the finer mesh in its energy", "charge": 0, "stable_for_fermi_levels_eV": [2.77, 3.02], "net_spin_μB": 1, "structure": "One F lies 0.86 Å from a 4-fold site of C, with 1 Si at 1.61 Å. One Si lies on a 4-fold site of C, with 4 Si at 2.17 to 2.22 Å. Those two atoms are 3.00 Å apart. Of the host's other atoms, these have drawn together: Si–Si from 3.08 to 2.46 Å. Its largest moments, in μB, are 0.40 on Si.", "energy_eV": {"HSE06": -934.554}, "of_which_Kumagai_Oba_correction_eV": 0, "nearest_atoms": ["F 0.53 1.35 -0.39", "Si -0.53 -1.35 0.39", "Si 0.79 1.14 -1.97", "Si -2.42 -0.55 1.09", "Si -0.69 -1.53 -1.77", "Si -0.85 2.06 1.16", "Si 1.26 -0.35 1.21", "Si -0.66 -3.45 1.07", "Si 2.41 1.82 1.14", "C 0.83 2.95 -2.28", "C -0.76 0.25 -2.33"], "next_state_found": {"method": "HSE06, with r²SCAN's change to the finer mesh in its energy", "higher_by_eV": {"HSE06": 0.26}, "net_spin_μB": 1, "structure": "One F lies 0.85 Å from a 4-fold site of C, with 1 Si at 1.64 Å. One Si lies on a 4-fold site of C, with 4 Si at 2.17 to 2.23 Å. Those two atoms are 2.98 Å apart. Of the host's other atoms, these have drawn together: Si–Si from 3.08 to 2.50 Å. Its largest moments, in μB, are 0.35 on Si."}}, {"method": "HSE06, with r²SCAN's change to the finer mesh in its energy", "charge": -1, "stable_for_fermi_levels_eV": [3.02, 3.14], "net_spin_μB": 0, "structure": "One F lies 0.86 Å from a 4-fold site of C, with 1 Si at 1.59 Å. One Si lies on a 4-fold site of C, with 4 Si at 2.17 to 2.22 Å. Those two atoms are 2.98 Å apart. Of the host's other atoms, these have drawn together: Si–Si from 3.08 to 2.36 Å.", "energy_eV": {"HSE06": -931.531}, "of_which_Kumagai_Oba_correction_eV": 0.105, "nearest_atoms": ["F 0.61 1.29 -0.43", "Si -0.61 -1.29 0.43", "Si 0.73 1.18 -2.01", "Si -2.50 -0.48 1.13", "Si -0.78 -1.48 -1.73", "Si -0.75 -3.40 1.10", "Si 1.20 -0.32 1.27", "Si -0.74 2.09 1.25", "Si 2.15 1.84 1.19", "C 0.74 3.00 -2.25", "C -0.85 0.30 -2.31"], "next_state_found": {"method": "HSE06, with r²SCAN's change to the finer mesh in its energy", "higher_by_eV": {"HSE06": 0.03}, "net_spin_μB": 0, "structure": "One F lies 0.86 Å from a 4-fold site of C, with 1 Si at 1.58 Å. One Si lies 0.30 Å from a 4-fold site of C, with 4 Si at 2.17 to 2.22 Å. Those two atoms are 3.22 Å apart. Of the host's other atoms, these have drawn together: Si–Si from 3.08 to 2.38 Å."}}, {"method": "HSE06, with r²SCAN's change to the finer mesh in its energy", "charge": -2, "stable_for_fermi_levels_eV": null, "net_spin_μB": 1, "structure": "One F lies 0.90 Å from a 4-fold site of C, with 1 Si at 1.62 Å. One Si lies 0.30 Å from a 4-fold site of C, with 4 Si at 2.17 to 2.22 Å. Those two atoms are 3.18 Å apart. Of the host's other atoms, these have drawn together: Si–Si from 3.08 to 2.36 Å. Its largest moments, in μB, are 0.22 on Si.", "energy_eV": {"HSE06": -927.972}, "of_which_Kumagai_Oba_correction_eV": 0.489}, {"method": "HSE06, with r²SCAN's change to the finer mesh in its energy", "charge": -3, "stable_for_fermi_levels_eV": null, "net_spin_μB": 0, "structure": "One F lies 0.93 Å from a 4-fold site of C, with 2 Si at 1.66 to 2.17 Å. One Si lies on a 4-fold site of C, with 4 Si at 2.17 to 2.22 Å. Those two atoms are 3.17 Å apart. Of the host's other atoms, these have drawn together: Si–Si from 3.08 to 2.54 Å, Si–Si from 3.08 to 2.35 Å, Si–Si from 3.08 to 2.58 Å and Si–Si from 3.08 to 2.58 Å.", "energy_eV": {"HSE06": -924.066}, "of_which_Kumagai_Oba_correction_eV": 1.163}], "search": {"charges_tried": [-3, -2, -1, 0, 1, 2, 3, 4, 5], "r2SCAN_relaxations_in_the_small_cell": 488, "r2SCAN_relaxations_in_the_main_cell": 63, "HSE06_relaxations": 30}, "host_crystal": {"lattice": "relaxed in r²SCAN", "primitive_cell_Å": ["3.0775 0.0000 0.0000", "-1.5388 2.6652 0.0000", "0.0000 0.0000 10.0765"], "atoms_Å": ["Si 0.0000 0.0000 10.0762", "Si 0.0000 0.0000 5.0380", "Si 0.0000 1.7768 2.5194", "Si 1.5388 0.8884 7.5577", "C 0.0000 0.0000 1.8885", "C 0.0000 0.0000 6.9268", "C 0.0000 1.7768 4.4143", "C 1.5388 0.8884 9.4526"], "static_permittivity_in_r2SCAN_xx_yy_zz": [9.7, 9.7, 10.4], "supercells": {"small": {"atoms": 96, "nearest_image_Å": 10.7}, "main": {"atoms": 160, "nearest_image_Å": 12.3, "matrix": [[0, 4, 0], [2, -1, -1], [-5, -2, 0]], "k_point": [0.188, 0.145, 0.25]}, "large": {"atoms": 320, "nearest_image_Å": 15.9}}}, "run_times": ["search of many r²SCAN relaxations, four at a time, in the small cell, 13 runs (96 atoms): 531 to 985 s each on 16 vCPUs (AMD EPYC).", "r²SCAN relaxation, in the main cell, 67 runs: 27 to 175 s each on 8 vCPUs (AMD EPYC).", "HSE06 band edges, in the primitive cell (8 atoms): 8 s on 32 vCPUs (AMD EPYC).", "r²SCAN band edges, in the primitive cell, 2 runs (8 atoms): 6 to 10 s each on 32 vCPUs (AMD EPYC).", "HSE06 relaxation, in the main cell, 31 runs: 5 to 11 s each on one H100.", "r²SCAN single point, in the main cell on 2×2×2 k-points, 49 runs: 24 to 235 s each on 16 vCPUs (AMD EPYC, Intel Xeon).", "r²SCAN single point, in the main cell, 19 runs: 20 to 95 s each on 8 vCPUs (AMD EPYC, Intel Xeon).", "r²SCAN relaxation, in the large cell: 31 s on 32 vCPUs (AMD EPYC).", "r²SCAN relaxation, in the large cell, 4 runs: 4 to 7 s each on one H100."]}